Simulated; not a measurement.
{"formula": "VMoO2", "space_group": "Pc", "property": "a calculation that gave no result", "of": {"calculation": "a core-hole calculation", "settings": {"element": "V", "functional": "hse06"}}, "method": {"name": "a core-hole calculation in HSE06, for the crystal as relaxed in r²SCAN+U (U = 1 eV on V and 2.7 eV on Mo)", "program": "our DFT code"}, "notes": ["The remaining notes are on the crystal's structure and ground state.", "In r²SCAN+U, our DFT code puts Mo₂O₃, of which our lists have no measured sample, 0.2 eV per Mo below a mixture of Mo and MoO₂, with the metal at its fitted energy. VASP, whose U acts on other orbitals, puts it 0.1 eV above. So the energy of a reaction in which trivalent Mo changes its valence is unsure by a few tenths of an eV per Mo, which can bear on the energy above the hull.", "The gap in r²SCAN+U may be too narrow, but a U on Mo or W can also open a gap in a crystal that is really a metal.", "r²SCAN+U can choose the wrong magnetic order, or give one to a crystal that really has none.", "With a U, an order of the d orbitals can distort a crystal far more than it really does."], "caution": "The crystal's structure or ground state is in some doubt; see the notes after the results.", "structure": {"cell": {"a": 6.547, "b": 3.053, "c": 5.258, "beta": 106.36}, "sites": [["V", "2a", 0, 0.2474, 0], ["Mo", "2a", 0.4992, 0.2992, 0.5022], ["O", "2a", 0.162, 0.2367, 0.3845], ["O", "2a", 0.837, 0.2738, 0.6134]], "relaxed_in": "r²SCAN+U (U = 1 eV on V and 2.7 eV on Mo)", "starting_structure": "a calculated one from the Alexandria database"}, "ground_state": {"method": "r²SCAN+U", "program": "our DFT code", "energy_above_hull_meV_per_atom": 243, "magnetic_order": "antiferromagnetic"}, "notes_on_the_results": {"notes": ["The supercell needed more memory than a run is given here.", "The remaining notes are on the crystal's structure and ground state.", "The crystal's relaxation began in space group R-3m with 4 atoms in the primitive cell, and didn't keep that symmetry.", "The lowest calculated mixture of competing phases rests on the fitted energy of Mo, with which that metal's compounds are usually off by 0.1 eV for each of its atoms, and seldom by over 0.3. Alloys and other metal-rich compounds of Mo are left out in r²SCAN+U, and one of them might lower the mixture.", "A U works against bonds between atoms of Mo or W, and favours moments in their place: in our tests with r²SCAN, it removed the pairs of MoO₂'s measured structure, and took the real La₂Mo₂O₇ from 9 to 67 meV per atom above the hull. Here such atoms have moments and lie near enough to bond, so those moments, the structure and any gap may be false, and the crystal may seem more stable than it is."]}, "run_times": {"this_calculation": ["Our DFT code, HSE06 single point (16 atoms, 48 k-points, spin-polarised): 18 min on 16 vCPUs (AMD EPYC).", "Our DFT code, PBEsol+U DFPT permittivity and Born charges with their ground state, unfinished (16 atoms, 160 k-points, spin-polarised): 5.0 h on 16 vCPUs (AMD EPYC).", "Our DFT code, HSE06 ΔSCF core-level binding energy from a ground state and a core-hole run, out of memory (96 atoms, 8 k-points, spin-polarised): 51 s on 32 vCPUs (AMD EPYC).", "Together these used 85 vCPU-hours."]}}